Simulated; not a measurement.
{"formula": "V5FeIr4", "space_group": "P4/mmm", "property": "orbital make-up of the electronic states", "method": {"name": "r²SCAN, with Löwdin's projections of the states", "program": "our DFT code", "known_error": "In our tests on 61 crystals, our DFT code and VASP agreed within 0.05 eV on a centre and 1 point on a share nine times in ten, but another choice of orbitals often changes a share by 10 to 60% of itself, and typically moves a centre by 0.1 eV, or by 0.3 for an early metal's d and 0.7 for a metal's p."}, "notes": ["Our DFT code projects the states on free atoms' orbitals, made orthogonal by Löwdin's method, and our own script averages over energy, so counts and shares are approximate.", "A shell's centre is the mean energy of the middle 80% of its filled states, over all its element's atoms, and its marks are the means around their 10% and 90% points. Its count includes its share of the bonds, so a formally empty shell has one too.", "Energies are from the Fermi level, and states are counted down to −12 eV, or −17 for V 3d. A shell may have gaps between its marks, so its centre is a mean and needn't be a level. Weight in a distant band can pull a mark far out, and the centre too.", "Densities of states are of both spins, and are converged to about 5%, except beside narrow peaks and in dips. Those at the Fermi level are averaged over about 0.1 eV, so beside a steep edge they take in its tail.", "The rest of the states lies in shells that aren't named, such as most elements' outer s, or in no orbital, as between the atoms. Most metals' empty p shells aren't projected on, so their neighbours' counts and shares take in part of that weight.", "These states are calculated without spin–orbit coupling, which would split Ir 5d.", "The remaining notes are on the crystal's structure and ground state.", "r²SCAN puts the magnetic metals Cr, Fe and Co too low in energy beside many of their compounds, so one that has been made can seem unstable, most of all where that element is among its competing phases.", "r²SCAN can give a metal moments that are too large, or that the real one lacks, and can choose the wrong order."], "caution": "The crystal's structure or ground state is in some doubt; see the notes after the results.", "structure": {"cell": {"a": 2.771, "c": 17.418}, "sites": [["V", "1a", 0, 0, 0], ["V", "2g", 0, 0, 0.2069], ["V", "2g", 0, 0, 0.4118], ["Fe", "1d", 0.5, 0.5, 0.5], ["Ir", "2h", 0.5, 0.5, 0.1021], ["Ir", "2h", 0.5, 0.5, 0.3123]], "relaxed_in": "r²SCAN", "starting_structure": "a calculated one from the Alexandria database"}, "values": {"filled_shells": {"V 3d": {"electrons_per_atom": 3.9, "centre_eV": -2.26, "lower_mark_eV": -5.1, "upper_mark_eV": -0.3}, "Fe 3d": {"electrons_per_atom": 6.8, "centre_eV": -2.65, "lower_mark_eV": -4.3, "upper_mark_eV": -0.9}, "Ir 5d": {"electrons_per_atom": 7.9, "centre_eV": -3.63, "lower_mark_eV": -5.6, "upper_mark_eV": -1.3}}, "states_at_the_fermi_level_per_eV_per_atom": 0.88, "mean_states_per_eV_per_atom_in_ranges_from_the_fermi_level": {"−1.5 to 0 eV": 0.93, "−0.3 to 0 eV": 0.99, "0 to 0.3 eV": 0.88, "0 to 1.5 eV": 1.15}, "shares_at_the_fermi_level_percent": {"V 3d": 68, "Ir 5d": 17, "Fe 3d": 7, "the rest": 8}, "states_at_the_fermi_level_per_eV_per_atom_of_its_element": {"V 3d": 1.19, "Fe 3d": 0.61, "Ir 5d": 0.37}}, "ground_state": {"method": "r²SCAN", "program": "our DFT code", "energy_above_hull_meV_per_atom": 107, "magnetic_order": "ferrimagnetic", "kind_of_order_is_decided_in_this_method": false}, "notes_on_the_results": {"notes": ["Within 1.5 eV of the Fermi level the density of states, per eV and atom and averaged over about 0.1 eV, is highest (1.48) at the upper end of that range. Within 1.5 eV of the Fermi level it is lowest (0.76) at −1.20 eV.", "The remaining notes are on the crystal's structure and ground state.", "The magnetic order is undecided, since the lowest states are too close to rank with confidence."]}, "run_times": {"this_property": ["Our DFT code, r²SCAN single point with density of states, 2 runs (10 atoms, 2,304-point k-mesh for the density of states, spin-polarised): 55 s (507 k-points) and 87 s (1,083 k-points) on 16 vCPUs (AMD EPYC)."]}}